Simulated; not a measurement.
{"formula": "HfO2", "space_group": "Pca2_1", "property": "point defect", "of": {"defect": "Sn on Hf's site"}, "method": {"name": "r²SCAN supercell at one k-point, searched from several starting structures in PBEsol, relaxed in VASP, given its energies by single points in our DFT code, corrected for its size, and set against HSE06's band edges, with VASP's changes of energy in a larger supercell of 192 atoms", "program": "VASP 6.6.1 for the supercells' structures, with our DFT code for their energies, our DFT code for the band edges and the permittivity, and pydefect 0.10.1 for the correction", "known_error": "This sort of defect wasn't checked systematically, but donors' levels deeper than 0.1 eV were 0.4 eV from measured ones on average, and anion vacancies' 0.6 eV; formation energies were 0.5 eV off for Schottky and Frenkel pairs, nearly all in halides, and a like calculation of neutral oxygen vacancies was 0.8 eV off; those tests had no larger supercell. All those tests but the oxygen vacancies' had VASP's energies for the supercells, and not our DFT code's. The cells weren't relaxed again in our DFT code, which would usually change the energies only slightly. A capture's relaxation and emission peak are more sensitive to that."}, "notes": ["Charges from +2 to −2 were calculated, in a supercell of 96 atoms whose images lie 10.5 Å apart. There, at one mean-value k-point, away from Γ, VASP relaxed 45 defect structures with PBEsol, and then, with r²SCAN, the best at each charge that the defect held. A relaxation stops, often at its first step in the second functional, once it is predicted to gain under 4 meV more in the first or 8 meV in the second, and that gain is counted. One that runs out of steps may have up to 50 meV left. The size correction (after Kumagai and Oba) uses a static permittivity of 19 to 24 by axis.", "An electron that might trap itself beside it wasn't sought. This Sn has no valence electron left to give once the defect's charge is 0, so at +2 the further holes are on the host's atoms. Only the nearest neighbours are listed, so longer bonds may be left out. HSE06 often makes so wide a gap too narrow, by a few tenths of an eV or, in the widest, by over 2 eV, so levels may lie further from one edge or both than is given, and one just inside the true gap may be missed. The edges' error also passes into the formation energies of charged states, and of those with a shallow or localised carrier.", "The remaining notes are on the crystal's structure and ground state.", "The gap in r²SCAN is typically 20 to 30% too narrow, by our tests."], "caution": "Some of these results are doubtful; see the notes after them.", "structure": {"cell": {"a": 5.247, "b": 5.031, "c": 5.06}, "sites": [["Hf", "4a", 0.0325, 0.233, 0], ["O", "4a", 0.133, 0.43, 0.3602], ["O", "4a", 0.2321, 0.9611, 0.7499]], "relaxed_in": "r²SCAN", "starting_structure": "a calculated one from the Materials Project"}, "values": {"host_band_gap_eV": 6.08, "stable_charges": [0, -2], "further_charges_may_be_stable": true, "transition_levels": [{"charges": "0/-2", "above_valence_band_eV": 4.48, "below_conduction_band_eV": 1.6}], "formation_energy_with_fermi_level_at_valence_band_top_eV": {"0": 0.53, "-1": 5.22, "-2": 9.49}, "formation_energy_with_fermi_level_in_mid_gap_eV": 0.53, "growth_for_these_energies": {"favours_the_defect": "most", "chemical_potentials_from_elements_at_0_K_eV": {"Sn": 0.0, "Hf": -5.74}, "in_equilibrium_with": ["solid SnO₂ from the Materials Project"]}, "capture_of_a_carrier": {"charge_before": -2, "captures": "hole", "zero_phonon_line_eV": 4.27, "relaxation_energy_eV": 1.13, "mean_phonon_energy_meV": 62, "huang_rhys_factor": 18.0, "classical_barrier_to_nonradiative_capture_eV": 2.19, "emission_peak_if_radiative_eV": 3.14, "emission_width_at_300_K_eV": 0.68}}, "ground_state": {"method": "r²SCAN", "program": "our DFT code", "energy_above_hull_meV_per_atom": 20, "magnetic_order": "none"}, "notes_on_the_results": {"notes": ["Aligned by the mean electrostatic potential, HSE06's valence-band top lies 0.71 eV below r²SCAN's, and its conduction-band bottom 0.47 eV above r²SCAN's, whose gap is 4.90 eV with the supercell's settings. These values leave out spin–orbit coupling, which narrows the ground state's gap by 0.05 eV. Unless it is said below, a deep level stays put while those edges move, so its depth changes by that edge's shift.", "The formation energies and levels are from single points in our DFT code with r²SCAN, at the same k-point, on the structures that VASP relaxed: the perfect cell's and the defect's at charges of +2, 0, −1 and −2, and also as the trapped hole distorts it. The elements' energies are our DFT code's too, as the chemical potentials are. The structures, the spins, the orbitals that decide which states count, the changes in the larger supercell and the relaxation that follows a capture are VASP's. So are r²SCAN's own gap and band edges above, and the energy by which the perfect crystal traps a carrier, which therefore compares only roughly with the energies here.", "With r²SCAN, VASP also relaxed the states that are stable or nearly so in a larger supercell, of 192 atoms whose images lie 14.3 Å apart, and corrected them likewise. That changed their energies by +0.02 eV at +2, +0.02 eV at +1 with the hole trapped, 0.00 eV at 0, −0.02 eV at −1 and −0.07 eV at −2. The results include those changes, while the structures, the relaxation that follows a capture and any other state's energy are the first cell's. Counting from the valence-band top, the first cell alone gave (+2/+1) unsettled at 0.22 eV; (+1/0) at 0.59 eV; (0/−2) at 4.51 eV. Not all of that is settled.", "The charges' crossing (+2/0) lies 0.39 eV above the valence-band top. The level (0/−2) takes more than one electron at once (negative U), and there the charge −1 lies 0.22 eV higher.", "At a charge of 0, it has 7 O at 2.03 to 2.38 Å, where Hf had 7 O at 2.03 to 2.24 Å. At a charge of +2, it has 6 O at 1.98 to 2.19 Å, where Hf had 7 O at 2.03 to 2.24 Å (of which 1 O is now 2.42 Å away), and lies 0.3 Å off the site, and one O atom has moved 1.0 Å off its site, and two O have formed a bond of 1.53 Å. At a charge of −2, it has 7 O at 2.18 to 2.58 Å, where Hf had 7 O at 2.03 to 2.24 Å. At a charge of +1 the defect has the localised hole. 63% of its orbital is on one O, with 21% in all on two more O nearby. The first O's bond to Sn, of 2.03 Å, lengthens by 0.04 Å, and its 2 bonds to Hf, of 2.14 Å, lengthen by 0.14 Å.", "At a charge of −2 the defect can capture a hole from the valence-band top, which frees 4.27 eV. The atoms then move, by 1.9 amu^½ Å in mass-weighted distance, and give 1.13 eV to phonons, so the emission peaks at 3.14 eV. Of that relaxation, 0.31 eV is the correction for the cell's size, mostly for the ions' polarisation beyond it. The motion and its forces are only those within the cell. By the forces that set off that motion, the phonons' mean energy is 62 meV, and so the Huang–Rhys factor is 18. That makes the band 0.62 eV wide at half its height in the cold, and 0.68 eV at 300 K. The two states' parabolas cross 2.2 eV up, which is the classical barrier to capture without light. Any error in HSE06's gap passes into these energies. This capture is at the level (−1/−2), 4.27 eV above the valence-band top and 1.82 eV below the conduction-band bottom. That isn't among the levels above, since the state at a charge of −1 misses being stable by 0.22 eV where it comes nearest. In that state, with one unpaired electron and 45% of the atoms' spin on one Sn, it has 7 O at 2.10 to 2.51 Å, where Hf had 7 O at 2.03 to 2.24 Å. Stiff modes rule the phonons' mean energy, so the Huang–Rhys factor is a lower bound. The hole is taken from its band's edge, though by this method it first traps itself in this crystal, by 0.57 eV, which would lower the zero-phonon line by as much. In our tests in GaN, this method's emission peaks were 0.15 to 0.9 eV too low.", "A hole traps itself beside it by 0.54 eV, and in the perfect crystal by 0.57 eV, both by VASP, so the defect hardly binds it, and the energy and levels at a charge of +1 aren't counted. Whether a charge more positive than 0 is stable isn't known, since that turns on an energy that this method can't give.", "These numbers aren't settled, and are only for information. With the Fermi level at the valence-band top, the formation energy came out at −0.26 eV at a charge of +2 and −0.04 eV at +1. A localised carrier's energy is from an orbital of the distorted cell without it, and moves with its band edge from r²SCAN to HSE06. Counted from the valence-band top, the runs put the level (+2/+1) at 0.23 eV and the level (+1/0) at 0.56 eV.", "O₂ is taken as no richer than at 1000 K and 1 bar, and all else is at 0 K. With the Fermi level less than 1.34 eV below the conduction-band bottom its energy is below zero, so it would form until it had pushed the Fermi level back.", "This defect has settled charges or levels only in r²SCAN, so no other functional confirms them. The defect wasn't calculated in DD-RSH-CAM.", "The remaining notes are on the crystal's structure and ground state.", "The crystal lies 20 meV per atom above another structure of this formula, a measured one (COD 1528988) in space group P2_1/c."]}, "run_times": {"this_property": ["Our DFT code, r²SCAN single point, 7 runs: from 13 s (12 atoms, 96 k-points) to 4.2 min (96 atoms, 1 k-point, spin-polarised, charged cell) on 4 vCPUs, summing to 13 min.", "Our DFT code, HSE06 single point with band energies (12 atoms, 36 k-points, bands at 10 k-points): 60 s on 16 vCPUs (AMD EPYC).", "Our DFT code, r²SCAN single point with band energies, 2 runs (12 atoms, 128 k-points): 17 s (bands at 4 k-points) and 42 s (bands at 18 k-points) on 4 vCPUs.", "Our DFT code, r²SCAN DFPT Γ-point phonons, permittivity and Born charges with their ground state (12 atoms, 96 k-points, further k-points of its own for the field's response): 32 s on 16 vCPUs (AMD EPYC).", "pydefect, finite-size charge corrections, 57 runs: 2 to 6 s each on 4 vCPUs, summing to 3.2 min.", "Its runs, timed or not, include those on the perfect crystal, and any on an element, but not those behind its hull of competing phases."]}}